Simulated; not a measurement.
{"formula": "Ba6Sr8Ni", "space_group": "R-3", "property": "magnetic moments under pressure", "method": {"name": "r²SCAN, from cells of slightly less and more volume with the shape and atoms relaxed, at 0 K", "program": "dft", "known_error": "In our tests of r²SCAN on three strongly magnetic metals, the net moment's fall with pressure was within 12% of the measured one in two of them, but three times too small in YFe₂, and in 29 crystals whose d ln m/d ln V was 1 or more, another meta-GGA found no magnetic order in half, and typically differed by a factor of two in the rest."}, "notes": ["The remaining notes are on the crystal's structure and ground state.", "r²SCAN can give a metal moments that are too large, or that the real one lacks, and can choose the wrong order."], "caution": "Some of these results are doubtful; see the notes after them.", "structure": {"cell": {"a": 11.739, "c": 21.554}, "sites": [["Ba", "18f", 0.048, 0.2404, 0.416], ["Sr", "6c", 0, 0, 0.247], ["Sr", "18f", 0.0508, 0.2285, 0.9198], ["Ni", "3a", 0, 0, 0]], "relaxed_in": "r²SCAN", "starting_structure": "a guess, made by putting other elements into another crystal's structure, and relaxing or resizing it with learned potentials"}, "values": {"log_moment_slope_with_log_volume": 0.12, "hydrostatic_bulk_modulus_GPa": 10.8}, "ground_state": {"method": "r²SCAN", "program": "dft", "energy_above_hull_meV_per_atom": 17, "magnetic_order": "antiferromagnetic"}, "notes_on_the_results": {"notes": ["With 2% less and more volume (steps of 0.02 in ln V), and the shape and atoms relaxed, in the same magnetic order, the pressure changes by +0.22 and −0.21 GPa, which is a bulk modulus of 10.8 GPa. Each 1% of volume changes a by 0.33% and c by 0.34%.", "The integral of the spin density's size, which is 0.54 μB per atom, changes by −0.33% when squeezed and by +0.14% when stretched, so d ln m/d ln V is 0.12.", "Its elastic constants give a hydrostatic bulk modulus of 10.1 GPa instead, so the modulus and any slopes are rough."]}, "run_times": {"this_property": ["r²SCAN relaxation in a fixed cell, 5 runs (30 atoms, 81 k-points, spin-polarised): from 4.2 min (2 steps) to 6.7 min (3 steps) on 16 vCPUs (AMD EPYC), summing to 27 min."]}}